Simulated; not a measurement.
{"formula": "TlMnIBr2", "space_group": "P2_1/m", "property": "Bader charges", "method": {"name": "r²SCAN+U+rVV10 (U = 1.7 eV on Mn), with Bader's analysis of the density", "program": "our DFT code", "known_error": "In our tests on over 100 crystals, our DFT code's and VASP's mean charges of an element differed by 0.01 e in the median, and by about 0.3 e at most, in perchlorates, where our DFT code's match a calculation with all the electrons."}, "notes": ["A Bader charge is not an oxidation state: in a salt it's usually smaller, and in an alloy it also counts how the atoms share the space.", "Our own script averages the atoms' charges, and gives any maximum of the density on a bond between two like atoms of a non-metal or metalloid to those atoms.", "The values leave out spin–orbit coupling.", "The remaining notes are on the crystal's structure and ground state.", "In our tests on five chlorides and bromides, the gap in r²SCAN with a U was up to 1.5 eV too narrow.", "With spin–orbit coupling a gap in r²SCAN+U+rVV10 is usually too narrow, so it needn't be nearer the real one than the gap without.", "r²SCAN+U+rVV10 can choose the wrong magnetic order, or give one to a crystal that really has none."], "caution": "The crystal's structure or ground state is in some doubt; see the notes after the results.", "structure": {"cell": {"a": 8.03, "b": 5.661, "c": 7.437, "beta": 82.37}, "sites": [["Tl", "2e", 0.1045, 0.25, 0.3045], ["Mn", "2e", 0.461, 0.25, 0.8171], ["I", "2e", 0.126, 0.25, 0.8109], ["Br", "2e", 0.5263, 0.25, 0.1461], ["Br", "2e", 0.7072, 0.25, 0.5786]], "relaxed_in": "r²SCAN+U+rVV10 (U = 1.7 eV on Mn)", "starting_structure": "a calculated one from the Alexandria database"}, "values": {"mean_charges_e": {"Tl": 0.68, "Mn": 1.29, "I": -0.59, "Br": -0.69}, "mean_basin_volumes_Å3": {"Tl": 32.1, "Mn": 14.4, "I": 47.8, "Br": 36.6}}, "ground_state": {"method": "r²SCAN+U+rVV10", "program": "our DFT code", "energy_above_hull_meV_per_atom": 70, "magnetic_order": "antiferromagnetic"}, "notes_on_the_results": {"notes": ["The remaining notes are on the crystal's structure and ground state.", "The crystal's relaxation moved far from the starting structure.", "In rougher runs, whose k-points may differ, another magnetic order lies only 0.2 meV per Mn above the one that is given, and has a gap in r²SCAN+U+rVV10 that is about 0.4 eV wider."]}, "run_times": {"this_property": ["Our DFT code, r²SCAN+U+rVV10 single point with Bader charges (20 atoms, 60 k-points, spin-polarised): 31 s on 16 vCPUs (AMD EPYC)."]}}